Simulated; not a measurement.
{"formula": "HfNiSn", "space_group": "F-43m", "property": "spin–orbit splittings at the band edges", "method": {"name": "r²SCAN with spin–orbit coupling", "program": "dft", "known_error": "In our tests on 11 semiconductors with no atom heavier than tellurium, r²SCAN's split-off energies were typically 5% under the measured ones (in Carrier and Wei, arXiv:cond-mat/0403409), while its gaps are usually too narrow, and its spin splittings have had only one test against measurement (Sakano et al., arXiv:1205.3005)."}, "notes": ["The bands, and so the gap, were made self-consistent with spin–orbit coupling, with no atom moved.", "The remaining notes are on the crystal's structure and ground state.", "In an intermetallic compound, boride, carbide or silicide of a transition metal, the gap in r²SCAN can be too wide as well as too narrow."], "caution": "The crystal's structure or ground state is in some doubt; see the notes after the results.", "structure": {"cell": {"a": 6.077}, "sites": [["Hf", "4a", 0, 0, 0], ["Ni", "4c", 0.25, 0.25, 0.25], ["Sn", "4b", 0.5, 0.5, 0.5]], "relaxed_in": "r²SCAN", "starting_structure": "a calculated one from the Materials Project"}, "values": {"r²SCAN_gap_without_the_coupling_eV": 0.5, "r²SCAN_gap_with_the_coupling_eV": 0.44, "valence_top_at": "Γ", "conduction_bottom_at": "X", "valence_split_off_energy_eV": 0.1, "valence_spin_splitting_meV": 0, "valence_spin_splitting_coefficient_α_eV_Å": "under 0.05", "conduction_spin_splitting_meV": 0, "conduction_spin_splitting_coefficient_α_eV_Å": "under 0.05"}, "measured": ["The measured band gap is about 0.49 eV, above 200 K, from the activation of conduction, on a single crystal, taken here to be of the form with space group F-43m (Lu et al., arXiv:2012.04184, 2020).", "A measured gap includes the effects of vibrations and of spin–orbit coupling, which usually narrow it, and an optical one is lower again by the exciton's binding. Where the gap is indirect, a value that isn't said to be direct or indirect may be the lowest direct gap."], "ground_state": {"method": "r²SCAN", "program": "dft", "energy_above_hull_meV_per_atom": 0, "magnetic_order": "none"}, "notes_on_the_results": {"notes": ["Without the coupling, the valence edge at Γ is a threefold level. With it, the edge there is twofold, counting spins, and a fourfold level lies 100 meV lower, which is the split-off energy. The coupling has the reverse of its sign in p orbitals, so papers often give this energy a minus sign.", "Without the coupling, the conduction edge isn't a threefold level that lies clear of the other bands, so it gets no split-off energy.", "Spins at the valence edge: the band's two branches lie within 1 meV of each other. Near Γ they have no splitting that is linear in k, or one with a coefficient under 0.05 eV Å.", "Spins at the conduction edge: the band's two branches lie within 1 meV of each other. Near X they have no splitting that is linear in k, or one with a coefficient under 0.05 eV Å. The fit gives about 0.006, which is too small to be resolved here.", "The remaining notes are on the crystal's structure and ground state.", "Learned potentials relaxed some other structures of this formula and put them higher, and DFT didn't calculate them, so one may still be lower."]}, "run_times": {"this_property": ["r²SCAN+SOC single point with band energies (3 atoms, 7×7×7 k-mesh, with a search for the band edges over many further k-points): 16 s on 4 vCPUs (AMD EPYC)."]}}